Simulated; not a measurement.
{"formula": "Sc2CoIn", "space_group": "P4/mmm", "property": "Bader charges", "method": {"name": "r²SCAN, with Bader's analysis of the density", "program": "our DFT code", "known_error": "In our tests on over 100 crystals, our DFT code's and VASP's mean charges of an element differed by 0.01 e in the median, and by about 0.3 e at most, in perchlorates, where our DFT code's match a calculation with all the electrons."}, "notes": ["A Bader charge is not an oxidation state: in a salt it's usually smaller, and in an alloy it also counts how the atoms share the space.", "Our own script averages the atoms' charges, and gives any maximum of the density on a bond between two like atoms of a non-metal or metalloid to those atoms.", "Electrons between the atoms, as in an electride, count as an atom's unless the density has a maximum there.", "The remaining notes are on the crystal's structure and ground state.", "r²SCAN can give a metal moments that are too large, or that the real one lacks, and can choose the wrong order."], "caution": "The crystal's structure or ground state is in some doubt; see the notes after the results.", "values": {"mean_charges_e": {"Sc": 1.41, "Co": -1.63, "In": -1.18}, "mean_basin_volumes_Å3": {"Sc": 12.0, "Co": 22.8, "In": 29.6}}, "structure": {"cell": {"a": 3.276, "c": 7.12}, "sites": [["Sc", "2g", 0, 0, 0.2111], ["Co", "1c", 0.5, 0.5, 0], ["In", "1d", 0.5, 0.5, 0.5]], "relaxed_in": "r²SCAN", "starting_structure": "a calculated one from the Open Quantum Materials Database"}, "ground_state": {"method": "r²SCAN", "program": "our DFT code", "energy_above_hull_meV_per_atom": 0, "magnetic_order": "ferromagnetic", "kind_of_order_is_decided_in_this_method": false}, "notes_on_the_results": {"notes": ["The remaining notes are on the crystal's structure and ground state.", "The magnetic order is undecided, since the lowest states are too close to rank with confidence."]}, "run_times": {"this_property": ["Our DFT code, r²SCAN single point with Bader charges (4 atoms, 2,700 k-points, spin-polarised): 66 s on 4 vCPUs (Intel Xeon)."]}}